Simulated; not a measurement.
{"formula": "Nd5Bi3", "space_group": "P6_3/mcm", "property": "magnetic ground state among collinear orders", "method": {"name": "r²SCAN+rVV10", "program": "our DFT code", "known_error": "On metals with no moment on V to Ni or in an f shell in our tests, it told rightly whether a magnet has a net moment or is an antiferromagnet in 4 of 7, gave moments to 7 of 18 that have no magnetic order, and made weak magnets' moments several times too large. Its competing phases and elements may have used one too. Put on one zero, their energies agreed within 0.13 meV per atom in nine of ten, but about one magnetic run in fifty ended in another state."}, "notes": ["The values leave out spin–orbit coupling.", "Nd is calculated as trivalent, with its 4f electrons held in the core, so their moment and levels are left out. Its PAW file is pslibrary's, regenerated with an added f projector that was set by agreement with VASP.", "The ground state's values with spin–orbit coupling are our DFT code's without it, plus the changes that VASP finds in r²SCAN, since our DFT code can't add it with our PAW files that hold 4f electrons in the core."], "caution": "Some of these results are doubtful; see the notes after them.", "structure": {"cell": {"a": 9.449, "c": 6.536}, "sites": [["Nd", "4d", "1/3", "2/3", 0], ["Nd", "6g", 0.2488, 0, 0.25], ["Bi", "6g", 0.6141, 0, 0.25]], "relaxed_in": "r²SCAN+rVV10", "starting_structure": "a calculated one from the Materials Project"}, "values": {"magnetic_order_without_4f_moments": "none", "kind_of_order_is_decided_in_this_method": true, "net_moment_without_4f_moments_μB_per_formula_unit": 0.0}, "ground_state": {"method": "r²SCAN+rVV10", "program": "our DFT code", "energy_above_hull_meV_per_atom": 0}, "notes_on_the_results": {"notes": ["Learned potentials relaxed some other structures of this formula and put them higher, and DFT didn't calculate them, so one may still be lower.", "Weak moments appear on a coarse mesh of k-points, but not on the finest."]}}